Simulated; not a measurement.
{"formula": "Li2Ba3I8", "space_group": "C2/m", "property": "Bader charges", "method": {"name": "r²SCAN+rVV10, with Bader's analysis of the density", "program": "our DFT code", "known_error": "In our tests on over 100 crystals, our DFT code's and VASP's mean charges of an element differed by 0.01 e in the median, and by about 0.3 e at most, in perchlorates, where our DFT code's match a calculation with all the electrons."}, "notes": ["A Bader charge is not an oxidation state: in a salt it's usually smaller, and in an alloy it also counts how the atoms share the space.", "Our own script averages the atoms' charges, and gives any maximum of the density on a bond between two like atoms of a non-metal or metalloid to those atoms.", "The values leave out spin–orbit coupling.", "The remaining notes are on the crystal's structure and ground state.", "The gap of a halide in r²SCAN+rVV10 is typically 25 to 35% too narrow, by our tests.", "With spin–orbit coupling a gap in r²SCAN+rVV10 is usually too narrow, so it needn't be nearer the real one than the gap without."], "values": {"mean_charges_e": {"Li": 0.9, "Ba": 1.52, "I": -0.79}, "mean_basin_volumes_Å3": {"Li": 4.4, "Ba": 29.8, "I": 59.3}}, "structure": {"cell": {"a": 14.695, "b": 10.095, "c": 8.618, "beta": 112.66}, "sites": [["Li", "4i", 0.3418, 0, 0.8846], ["Ba", "2a", 0, 0, 0], ["Ba", "4h", 0, 0.2664, 0.5], ["I", "4i", 0.1287, 0, 0.7392], ["I", "4i", 0.3645, 0, 0.2202], ["I", "8j", 0.1316, 0.2584, 0.2467]], "relaxed_in": "r²SCAN+rVV10", "starting_structure": "a calculated one from the Alexandria database"}, "ground_state": {"method": "r²SCAN+rVV10", "program": "our DFT code", "energy_above_hull_meV_per_atom": 98, "magnetic_order": "none"}, "notes_on_the_results": {"notes": ["The basins leave out 3% of the cell, where the density is under 0.001 electrons per bohr³."]}, "run_times": {"this_property": ["Our DFT code, r²SCAN+rVV10 single point with Bader charges (13 atoms, 75 k-points): 14 s on 16 vCPUs (Intel Xeon)."]}}